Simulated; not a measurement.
{"formula": "CuAlCr4S8", "space_group": "F-43m", "property": "piezoelectric response", "method": {"name": "r²SCAN, from the Berry phases and stresses of strained cells, the Born charges and the vibrations at Γ, at 0 K, with those charges from Berry phases, and with the electronic permittivity in HSE06, in its magnetic order and averaged over that order's domains", "program": "dft", "known_error": "In our tests of r²SCAN on three crystals like wurtzite, d₃₃ was 2 to 20% from the measured one, and a soft crystal's coefficients, or those whose electrons' and atoms' parts largely cancel, can be much further off; none of those tests was on a magnet."}, "notes": ["Perturbation theory here doesn't take r²SCAN with spin, so the electronic permittivity, on which k² and g rest in part, is HSE06's. In our tests HSE06's electronic permittivity was 5% below the measured one in MnO, and 7 to 25% below PBEsol+U's in four oxides.", "The coefficients are the independent ones of one structural domain, in Voigt's notation, with x along a and y in the plane of a and b. e is for a held strain, and d for a free crystal. Both change sign in the inverted crystal.", "The remaining notes are on the crystal's structure and ground state.", "r²SCAN can choose the wrong magnetic order, or give one to a crystal that really has none."], "caution": "Some of these results are doubtful; see the notes after them.", "structure": {"cell": {"a": 9.936}, "sites": [["Cu", "4a", 0, 0, 0], ["Al", "4c", 0.25, 0.25, 0.25], ["Cr", "16e", 0.6281, 0.6281, 0.6281], ["S", "16e", 0.3819, 0.3819, 0.3819], ["S", "16e", 0.8667, 0.8667, 0.8667]], "relaxed_in": "r²SCAN", "starting_structure": "a calculated one from the Materials Project"}, "values": {"largest_longitudinal_e_C_per_m2": 0.01, "largest_longitudinal_d_pC_per_N": 0.1, "largest_shear_d_pC_per_N": 0.2, "size_of_hydrostatic_d_pC_per_N": 0.0, "largest_longitudinal_g_mV_m_per_N": 1.2, "largest_thickness_coupling_k2_percent": 0.0, "largest_shear_thickness_coupling_k2_percent": 0.0, "largest_clamped_film_e31f_C_per_m2": 0.01, "largest_harvesting_figure_GPa": 0.0, "e_C_per_m2": {"e14": -0.01}, "d_pC_per_N": {"d14": -0.2}, "elastic_constants_GPa": {"C11": 152, "C12": 71.8, "C44": 53.7}}, "ground_state": {"method": "r²SCAN", "program": "dft", "energy_above_hull_meV_per_atom": 0, "magnetic_order": "antiferromagnetic"}, "notes_on_the_results": {"notes": ["The longitudinal e is largest in size along [111], at −0.01 C/m². Of that, −0.13 comes from the electrons with the atoms held, and +0.12 from the atoms' shifts, to which the vibration at 428 cm⁻¹ (51% Al and 49% S, by kinetic energy) gives +0.21.", "A plate's most nearly longitudinal thickness vibration has a coupling k² of under 0.1%, however the plate is cut. A shear thickness vibration's k² is under 0.1% in any cut.", "In a film that its substrate holds in the plane, the transverse coefficient e₃₁,f, which is the charge on its faces for a stretch in the plane, is up to 0.01 C/m² in size, with the film's normal along (x, y, z) = (0.49, 0.49, 0.72). The harvesting figure e₃₁,f²/ε is under 0.1 GPa.", "In size, the largest longitudinal d is 0.1 pC/N, along [111]. The largest voltage coefficient g of a plate with electrodes on its faces, which is d over the free crystal's permittivity, both along its normal, is 1.2 mV m/N, along [111]. The largest shear coefficient of any cut is 0.2 pC/N in size, with the field along [001], and the shear in the plane normal to the field. The crystal isn't polar, so an equal pressure on all sides gives no polarisation.", "No total e here reaches 0.1 C/m², and two programs' values can differ by 0.02 C/m², so e and the figures that follow from it are rough.", "For comparison, the crystal was relaxed again and calculated wholly in PBEsol, with a U of 2.8 eV on Cr. Its volume there is 1.2% smaller. Its gap on the k-mesh is then 1.10 eV. That gives a largest longitudinal e of 0.03 C/m² and d of 0.3 pC/N. That relaxation, and any run in PBEsol with phonons or Berry phases, count in this record's times, but not in its values.", "The remaining notes are on the crystal's structure and ground state.", "Without a U, the gap in r²SCAN of a compound with moments on an open d shell can be several times too narrow."]}, "run_times": {"this_property": ["r²SCAN finite-difference Γ-point phonons with their ground state (28 atoms, 64 k-points, spin-polarised): 11 min on 16 vCPUs (AMD EPYC).", "r²SCAN single point with Berry-phase polarisation, 22 runs (28 atoms, spin-polarised): from 32 s to 3.0 min (both of those: 144 k-points) on 16 vCPUs, summing to 30 min.", "HSE06 single point (28 atoms, 3×3×3 k-mesh, spin-polarised): 75 s on 16 vCPUs (AMD EPYC).", "HSE06 DFPT permittivity and Born charges with their ground state (28 atoms, 3×3×3 k-mesh, further k-points of its own for the field's response, spin-polarised): 29 min on 32 vCPUs (Intel Xeon).", "PBEsol+U single point (28 atoms, 36 k-points, spin-polarised): 36 s on 4 vCPUs (AMD EPYC).", "PBEsol+U single point (28 atoms, 96 k-points, spin-polarised): 22 s on 16 vCPUs (AMD EPYC).", "PBEsol+U relaxation (28 atoms, 36 k-points, spin-polarised, 5 steps): 15 s on 16 vCPUs (AMD EPYC).", "PBEsol+U single point with band energies, 4 runs (28 atoms, 96 k-points, spin-polarised): from 21 s (bands at 6 k-points) to 44 s (bands at 34 k-points) on 16 vCPUs (AMD EPYC), summing to 2.1 min.", "PBEsol+U DFPT Γ-point phonons, permittivity and Born charges with their ground state (28 atoms, 64 k-points, further k-points of its own for the field's response, spin-polarised): 5.6 min on 16 vCPUs (AMD EPYC).", "PBEsol+U single point with Berry-phase polarisation, 5 runs (28 atoms, 100 k-points, spin-polarised): 19 to 75 s each on 16 vCPUs, summing to 3.1 min.", "Together these used 30 vCPU-hours."]}}